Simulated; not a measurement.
{"formula": "Zn8TeSe7", "space_group": "F-43m", "property": "piezoelectric response", "method": {"name": "r²SCAN, from the Berry phases and stresses of strained cells, the Born charges and the vibrations at Γ, at 0 K", "program": "dft", "known_error": "In our tests of r²SCAN on three crystals like wurtzite, d₃₃ was 2 to 20% from the measured one, and a soft crystal's coefficients, or those whose electrons' and atoms' parts largely cancel, can be much further off."}, "notes": ["The coefficients are the independent ones of one domain, in Voigt's notation, with x along a and y in the plane of a and b. e is for a held strain, and d for a free crystal.", "The values leave out spin–orbit coupling.", "The remaining notes are on the crystal's structure and ground state.", "The gap in r²SCAN is typically 20 to 30% too narrow, by our tests.", "With spin–orbit coupling a gap in r²SCAN is usually too narrow, so it needn't be nearer the real one than the gap without."], "caution": "Some of these results are doubtful; see the notes after them.", "structure": {"cell": {"a": 11.449}, "sites": [["Zn", "16e", 0.1299, 0.1299, 0.1299], ["Zn", "16e", 0.6247, 0.6247, 0.6247], ["Te", "4a", 0, 0, 0], ["Se", "4b", 0.5, 0.5, 0.5], ["Se", "24g", 0.5005, 0.25, 0.25]], "relaxed_in": "r²SCAN", "starting_structure": "an ordered model of a disordered alloy, made by putting other elements into a structure from the Materials Project or the Crystallography Open Database and relaxing it with the learned potential PET-OMat"}, "values": {"largest_longitudinal_e_C_per_m2": 0.03, "largest_longitudinal_d_pC_per_N": 0.3, "largest_shear_d_pC_per_N": 0.6, "size_of_hydrostatic_d_pC_per_N": 0.0, "largest_longitudinal_g_mV_m_per_N": 4.0, "largest_thickness_coupling_k2_percent": 0.0, "largest_shear_thickness_coupling_k2_percent": 0.0, "largest_clamped_film_e31f_C_per_m2": 0.02, "largest_harvesting_figure_GPa": 0.0, "e_C_per_m2": {"e14": 0.02}, "d_pC_per_N": {"d14": 0.6}, "elastic_constants_GPa": {"C11": 87.1, "C12": 50.7, "C44": 40.1}}, "ground_state": {"method": "r²SCAN", "program": "dft", "energy_above_hull_meV_per_atom": 13, "magnetic_order": "none"}, "notes_on_the_results": {"notes": ["The longitudinal e is largest in size along [111], at +0.03 C/m². Of that, +0.80 comes from the electrons with the atoms held, and −0.77 from the atoms' shifts, to which the vibration at 196 cm⁻¹ (51% Se and 49% Zn, by kinetic energy) gives −0.46.", "A plate's most nearly longitudinal thickness vibration has a coupling k² of under 0.1%, however the plate is cut. A shear thickness vibration's k² is under 0.1% in any cut.", "In a film that its substrate holds in the plane, the transverse coefficient e₃₁,f, which is the charge on its faces for a stretch in the plane, is up to 0.02 C/m² in size, with the film's normal along [001]. The harvesting figure e₃₁,f²/ε is under 0.1 GPa.", "In size, the largest longitudinal d is 0.3 pC/N, along [111]. The largest voltage coefficient g of a plate with electrodes on its faces, which is d over the free crystal's permittivity, both along its normal, is 4.0 mV m/N, along [111]. The largest shear coefficient of any cut is 0.6 pC/N in size, with the field along [001], and the shear in the plane normal to the field. The crystal isn't polar, so an equal pressure on all sides gives no polarisation.", "No total e here reaches 0.1 C/m², and two programs' values can differ by 0.02 C/m², so e and the figures that follow from it are rough."]}, "run_times": {"this_property": ["r²SCAN DFPT Γ-point phonons, permittivity and Born charges with their ground state (16 atoms, 4×4×4 k-mesh, 4×4×4 k-mesh for the density and further k-points of its own for the field's response): 81 s on 16 vCPUs (AMD EPYC).", "r²SCAN single point with Berry-phase polarisation, 3 runs (16 atoms, 4×4×4 k-mesh): 60 s to 1.7 min each on 4 vCPUs (AMD EPYC), summing to 4.2 min.", "Together these used 38 vCPU-minutes."]}}